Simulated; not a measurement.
{"formula": "Ta3H2", "space_group": "C2/m", "property": "electric field gradients and quadrupole couplings", "method": {"name": "r²SCAN", "program": "dft", "known_error": "In our tests on 74 crystals, 83 quadrupole couplings of various elements lay typically 10% from the measured ones, and within 25% four times in five, though small ones can be far off."}, "notes": ["The gradients are for atoms at rest. Vzz is the tensor's principal value of largest size. A coupling is the size of eQVzz/h, for the isotope's tabulated quadrupole moment Q (Stone, IAEA, INDC(NDS)-0833, 2021). A site's number counts its element's sites in the structure's order.", "Spin–orbit coupling is left out, which can move the gradients at and beside Ta. In our tests it moved some heavy elements' by next to nothing, and Bi's in Bi₂Se₃ by over half.", "Our tests had no ²H."], "caution": "Some of these results are doubtful; see the notes after them.", "structure": {"cell": {"a": 8.453, "b": 4.797, "c": 2.906, "beta": 91.11}, "sites": [["Ta", "2a", 0, 0, 0], ["Ta", "4i", 0.3261, 0, 0.3279], ["H", "4h", 0, 0.2605, 0.5]], "relaxed_in": "r²SCAN", "starting_structure": "a calculated one from the Alexandria database"}, "values": {"sites": {"Ta1": {"Vzz_1e21_V_per_m2": -12.0, "asymmetry": 0.02, "isotope": "181Ta", "quadrupole_coupling_size_MHz": 918, "highest_NQR_line_MHz": 197}, "Ta2": {"Vzz_1e21_V_per_m2": -6.96, "asymmetry": 0.82, "isotope": "181Ta", "quadrupole_coupling_size_MHz": 534, "highest_NQR_line_MHz": 106}, "H": {"Vzz_1e21_V_per_m2": -0.45, "asymmetry": 0.0, "Vzz_axis": "at 61° to its shortest bond (to Ta)", "isotope": "2H", "quadrupole_coupling_size_MHz": 0.031, "highest_NQR_line_MHz": 0.023}}}, "ground_state": {"method": "r²SCAN", "program": "dft", "energy_above_hull_meV_per_atom": 12, "magnetic_order": "none"}, "notes_on_the_results": {"notes": ["At Ta1 and Ta2, a coarser mesh of k-points may change the gradient by up to a quarter, or by 0.04 × 10²¹ V/m² where it is small.", "Where the asymmetry is near 1, Vzz's sign and axis say little."]}, "run_times": {"this_property": ["r²SCAN single point with electric field gradients, 2 runs (5 atoms): 9 s (3,200 k-points) and 25 s (6,720 k-points) on 16 vCPUs (Intel Xeon)."]}}